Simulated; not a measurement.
{"formula": "In2Ge2O7", "space_group": "Fd-3m", "property": "phonon spectrum", "method": {"name": "harmonic phonons by finite displacements in r²SCAN", "program": "The DFT code for the forces and phonopy 4.13 for the interpolation, with our own scripts for the force constants and sums", "known_error": "In our tests of r²SCAN on insulators without moments, the highest optical frequency at Γ, without any longitudinal shift, was typically 1.3% from the measured one (91 crystals) and the entropy at 298 K 1.2% (62), with nine in ten within about 6 and 4%, but one soft polar mode was 30% too low."}, "notes": ["The force constants are from frozen waves at 3 distinct wavevectors, on a superlattice that is at least 13 Å across.", "The LO–TO splitting is from Born charges and ε∞ found by perturbation theory with r²SCAN.", "The sums over the modes are given whether or not the crystal survives to each temperature, and leave out anharmonicity and thermal expansion.", "An instability between the calculated wavevectors could be missed, as could a weak one to a uniform strain.", "The Debye temperature is that of a Debye spectrum with the same mean frequency, and can lie far from the usual one, which rests on the sound waves.", "The dispersion's lines are in the reciprocal axes of the conventional cell, and run from Γ up to the wave that doubles the primitive cell. A point with * is interpolated, which is least sure for the lowest branches, and can make a real mode imaginary. At ζ = 0 the longitudinal modes have their shift for that direction.", "The remaining notes are on the crystal's structure and ground state.", "The gap of an oxide of Zn, Cd, In or tetravalent Sn in r²SCAN is often half the real one."], "values": {"has_imaginary_modes": false, "highest_frequency_cm-1": 845, "optical_frequencies_at_gamma_cm-1": [52, 52, 52, 108, 108, 118, 118, 118, 159, 159, 159, 217, 217, 217, 226, 226, 226, 257, 257, 265, 265, 265, 295, 303, 303, 303, 343, 348, 348, 361, 361, 361, 391, 391, 391, 421, 421, 421, 451, 451, 451, 484, 484, 544, 544, 544, 551, 561, 569, 569, 569, 575, 575, 575, 673, 673, 673, 773, 773, 773, 818, 818, 818], "frequencies_at_zone_boundary_cm-1": {"X": [49, 49, 71, 71, 86, 86, 94, 94, 145, 145, 150, 150, 190, 190, 194, 194, 210, 210, 235, 235, 242, 242, 262, 262, 267, 267, 290, 290, 313, 313, 325, 325, 376, 376, 384, 384, 415, 415, 424, 424, 428, 428, 437, 437, 516, 516, 537, 537, 553, 553, 562, 562, 589, 589, 598, 598, 659, 659, 693, 693, 753, 753, 784, 784, 844, 844], "L": [53, 74, 74, 85, 85, 108, 108, 128, 128, 141, 148, 148, 160, 175, 175, 186, 210, 210, 217, 234, 256, 256, 268, 278, 278, 281, 288, 288, 308, 312, 329, 329, 355, 374, 374, 395, 421, 421, 422, 422, 437, 437, 472, 472, 482, 497, 547, 547, 552, 558, 570, 570, 575, 578, 601, 606, 606, 678, 678, 728, 737, 737, 772, 832, 832, 832]}, "dispersion_cm-1": {"(ζ, 0, 0)": {"ζ = 0": [0, 0, 0, 52, 52, 52, 108, 108, 118, 118, 145, 159, 159, 164, 217, 217, 217, 226, 226, 226, 257, 257, 265, 265, 293, 295, 303, 303, 303, 343, 348, 348, 361, 361, 361, 391, 391, 394, 421, 421, 451, 451, 451, 484, 484, 544, 544, 544, 551, 561, 569, 569, 569, 575, 575, 575, 581, 673, 673, 743, 773, 773, 773, 818, 818, 818], "ζ = 1/2*": [48, 48, 65, 65, 66, 98, 118, 119, 119, 123, 160, 160, 164, 172, 172, 178, 228, 231, 232, 232, 243, 262, 262, 266, 270, 278, 301, 308, 312, 312, 322, 328, 374, 374, 389, 389, 400, 407, 407, 425, 442, 446, 446, 468, 491, 530, 541, 541, 551, 560, 566, 566, 581, 581, 582, 592, 615, 667, 667, 752, 756, 761, 761, 808, 833, 833], "ζ = 1": [49, 49, 71, 71, 86, 86, 94, 94, 145, 145, 150, 150, 190, 190, 194, 194, 210, 210, 235, 235, 242, 242, 262, 262, 267, 267, 290, 290, 313, 313, 325, 325, 376, 376, 384, 384, 415, 415, 424, 424, 428, 428, 437, 437, 516, 516, 537, 537, 553, 553, 562, 562, 589, 589, 598, 598, 659, 659, 693, 693, 753, 753, 784, 784, 844, 844]}, "(ζ, ζ, 0)": {"ζ = 0": [0, 0, 0, 52, 52, 52, 108, 108, 118, 118, 145, 159, 159, 164, 217, 217, 217, 226, 226, 226, 257, 257, 265, 265, 293, 295, 303, 303, 303, 343, 348, 348, 361, 361, 361, 391, 391, 394, 421, 421, 451, 451, 451, 484, 484, 544, 544, 544, 551, 561, 569, 569, 569, 575, 575, 575, 581, 673, 673, 743, 773, 773, 773, 818, 818, 818], "ζ = 1/2*": [59, 69, 73, 79, 87, 98, 116, 131, 135, 138, 140, 151, 160, 167, 172, 196, 200, 219, 221, 242, 243, 258, 266, 268, 280, 285, 286, 298, 312, 316, 316, 346, 347, 378, 380, 382, 410, 420, 426, 428, 430, 443, 454, 474, 482, 515, 535, 547, 552, 559, 567, 568, 579, 580, 599, 606, 608, 682, 683, 706, 742, 764, 764, 816, 833, 841], "ζ = 1": [49, 49, 71, 71, 86, 86, 94, 94, 145, 145, 150, 150, 190, 190, 194, 194, 210, 210, 235, 235, 242, 242, 262, 262, 267, 267, 290, 290, 313, 313, 325, 325, 376, 376, 384, 384, 415, 415, 424, 424, 428, 428, 437, 437, 516, 516, 537, 537, 553, 553, 562, 562, 589, 589, 598, 598, 659, 659, 693, 693, 753, 753, 784, 784, 844, 844]}, "(ζ, ζ, ζ)": {"ζ = 0": [0, 0, 0, 52, 52, 52, 108, 108, 118, 118, 145, 159, 159, 164, 217, 217, 217, 226, 226, 226, 257, 257, 265, 265, 293, 295, 303, 303, 303, 343, 348, 348, 361, 361, 361, 391, 391, 394, 421, 421, 451, 451, 451, 484, 484, 544, 544, 544, 551, 561, 569, 569, 569, 575, 575, 575, 581, 673, 673, 743, 773, 773, 773, 818, 818, 818], "ζ = 1/4*": [52, 55, 55, 67, 67, 96, 108, 108, 124, 124, 154, 154, 163, 180, 181, 193, 193, 233, 233, 247, 247, 256, 266, 266, 272, 289, 302, 302, 307, 327, 327, 330, 358, 372, 372, 394, 413, 413, 420, 420, 443, 443, 461, 478, 478, 525, 545, 545, 551, 560, 570, 570, 572, 577, 590, 590, 593, 675, 675, 735, 755, 755, 773, 826, 826, 826], "ζ = 1/2": [53, 74, 74, 85, 85, 108, 108, 128, 128, 141, 148, 148, 160, 175, 175, 186, 210, 210, 217, 234, 256, 256, 268, 278, 278, 281, 288, 288, 308, 312, 329, 329, 355, 374, 374, 395, 421, 421, 422, 422, 437, 437, 472, 472, 482, 497, 547, 547, 552, 558, 570, 570, 575, 578, 601, 606, 606, 678, 678, 728, 737, 737, 772, 832, 832, 832]}}, "density_of_states": {"bin_width_cm-1": 50, "percent_of_modes": [0, 8, 8, 8, 8, 10, 7, 6, 10, 4, 5, 11, 3, 3, 3, 3, 4]}, "mean_frequency_cm-1": 385, "mean_frequency_by_element_cm-1": {"In": 145, "Ge": 290, "O": 481}, "debye_temperature_of_the_mean_frequency_K": 738, "widest_gap_cm-1": 0, "zero_point_energy_meV_per_atom": 71.6, "vibrational_free_energy_meV_per_atom": {"50 K": 71, "100 K": 70, "200 K": 61, "298 K": 46, "600 K": -37, "1000 K": -201}, "vibrational_entropy_J_per_K_mol_atoms": {"50 K": 1.3, "100 K": 4.6, "200 K": 12.0, "298 K": 18.5, "600 K": 33.1, "1000 K": 45.2}, "isochoric_heat_capacity_J_per_K_mol_atoms": {"50 K": 2.8, "100 K": 7.2, "200 K": 14.3, "298 K": 18.4, "600 K": 22.8, "1000 K": 24.1}, "isochoric_specific_heat_at_298_K_J_per_g_K": 0.415, "mean_on_site_force_constant_N_per_m": {"In": 210, "Ge": 436, "O": 253}, "rms_displacement_along_one_axis_at_298_K_Å": {"In": 0.083, "Ge": 0.054, "O": 0.075}, "rms_displacement_along_one_axis_at_0_K_Å": {"In": 0.037, "Ge": 0.032, "O": 0.053}}, "structure": {"origin_choice": 2, "cell": {"a": 9.738}, "sites": [["In", "16c", 0, 0, 0], ["Ge", "16d", 0.5, 0.5, 0.5], ["O", "8a", 0.125, 0.125, 0.125], ["O", "48f", 0.4214, 0.125, 0.125]], "relaxed_in": "r²SCAN", "starting_structure": "a calculated one from the Materials Project"}, "ground_state": {"method": "r²SCAN", "program": "dft", "energy_above_hull_meV_per_atom": 0, "magnetic_order": "none"}, "notes_on_the_results": {"notes": ["The optical frequencies at Γ are without the shift of the longitudinal modes, which takes none above the highest.", "The zone's boundary is listed only where a wave doubles the cell. The softest mode there has 48% of its kinetic energy on O, 30% on In and 22% on Ge. O moves furthest.", "The spectrum has no gap wider than 6 cm⁻¹."]}, "run_times": {"this_property": ["r²SCAN single point (22 atoms, 128 k-points): 14 s on 4 vCPUs (Intel Xeon).", "r²SCAN single point, 19 runs: from 12 s (22 atoms, 128 k-points) to 48 s (44 atoms, 64 k-points) on 16 vCPUs (AMD EPYC), summing to 8.8 min.", "r²SCAN DFPT permittivity and Born charges with their ground state (22 atoms, 4×4×4 k-mesh, further k-points of its own for the field's response): 1.9 min on 4 vCPUs (Intel Xeon Platinum 8259CL).", "phonopy, phonon spectrum and thermal properties from given force constants (22 atoms): 8 s on 4 vCPUs (Intel Xeon).", "phonopy, phonon density of states from given force constants (22 atoms): 3 s on 4 vCPUs (AMD EPYC).", "phonopy, phonon dispersion from given force constants (22 atoms): 2 s on 4 vCPUs (AMD EPYC).", "Together these used 2.5 vCPU-hours."]}}